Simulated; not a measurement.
{"formula": "NaCuTe", "space_group": "P4/nmm", "property": "elastic stiffness", "method": {"name": "r²SCAN, from the stresses under small strains with the atoms relaxed, at 0 K", "program": "dft", "known_error": "In our tests of r²SCAN on semiconductors and insulators without moments, the bulk modulus was typically 6% from the measured one (167 crystals), and the shear modulus 4%, mostly too high (57)."}, "notes": ["The values leave out spin–orbit coupling.", "The remaining notes are on the crystal's structure and ground state.", "A real form can lie above another if it is made at high pressure or temperature. DFT can also misrank two forms, as r²SCAN puts rutile above anatase, and hcp Co above bcc.", "r²SCAN puts Cu's and Ag's filled d levels too high, so such a compound's gap is typically 0.6 to 1.1 eV too narrow, and can close.", "With spin–orbit coupling a gap in r²SCAN is usually too narrow, so it needn't be nearer the real one than the gap without."], "caution": "Some of these results are doubtful; see the notes after them.", "values": {"bulk_modulus_GPa": null, "shear_modulus_GPa": null, "young_modulus_GPa": null, "poisson_ratio": null, "elastically_stable": null, "elastic_constants_GPa": null, "density_g_per_cm3": 5.26}, "structure": {"origin_choice": 2, "cell": {"a": 4.361, "c": 7.106}, "sites": [["Na", "2c", 0.25, 0.25, 0.3261], ["Cu", "2a", 0.75, 0.25, 0], ["Te", "2c", 0.25, 0.25, 0.7781]], "relaxed_in": "r²SCAN", "starting_structure": "a measured one from the Crystallography Open Database"}, "ground_state": {"method": "r²SCAN", "program": "dft", "energy_above_hull_meV_per_atom": 34, "magnetic_order": "none"}, "notes_on_the_results": {"notes": ["A strain of about 1% moves atoms by up to 0.18 Å, too far for the stresses to be taken as linear in it, so there are no reliable elastic constants. The crystal is very soft along that motion, or unstable. Atoms of the site Cu move furthest, one of them roughly along a, under the strain ε₂ = −1%, ε₅ = +1.5% (x along a and y in the plane of a and b).", "A linear fit to the stresses all the same gives, in GPa, C₁₁ = 79.8, C₁₂ = 16.7, C₁₃ = 24.3, C₃₃ = 54.9, C₄₄ = 8.0, C₆₆ = 9.8 (atoms relaxed under strains of about 1%, x along a and y in the plane of a and b). Hill's mean of those gives a bulk modulus of 38.1 GPa and a shear modulus of 13.3 GPa. These numbers may be far off, and don't count as results.", "The remaining notes are on the crystal's structure and ground state.", "Another structure of this formula, one built by analogy with a form of KCuTe, in space group P6_3/mmc, lies 16 meV per atom below the crystal."]}, "run_times": {"this_property": ["r²SCAN relaxation in a fixed cell for the elastic constants, 3 runs (6 atoms, 128 k-points): from 3 s (4 steps) to 4 s (7 steps) on one H100 GPU, summing to 10 s.", "r²SCAN relaxation in a fixed cell for the elastic constants (6 atoms, 128 k-points, 3 steps): 7 s on 4 vCPUs (Intel Xeon 6975P-C).", "Together these used 28 vCPU-seconds and 10 s of an H100."]}}